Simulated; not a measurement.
{"formula": "Y5Co2", "space_group": "C2/c", "property": "magnetic ground state among collinear orders", "method": {"name": "r²SCAN", "program": "dft", "known_error": "On metals of V to Ni other than oxides and halides in our tests, it told rightly whether a magnet has a net moment or is an antiferromagnet in 82 of 96, made strong magnets' net moments 14% too large on average, and gave moments to 13 of 22 that have no magnetic order. Its competing phases and elements may have used any of our builds. Put on one zero, their energies agreed within 0.13 meV per atom in nine of ten, but about one magnetic run in fifty ended in another state."}, "notes": ["The moments are spins alone, and a site's is that within a sphere whose radius is about 0.4 of its atom's shortest bond.", "A label such as Y2 counts that element's sites, in the structure's order.", "r²SCAN puts the magnetic metals Cr, Fe and Co too low in energy beside many of their compounds, so one that has been made can seem unstable, most of all where that element is among its competing phases.", "Plain r²SCAN's moments in the antiferromagnetic metals that we tested were about right where the measured ones are large, but 1 to 2 μB too high where those are about 2 μB or less. Plain r²SCAN also gives moments, small or large, to many metals that have no magnetic order."], "caution": "Some of these results are doubtful; see the notes after them.", "structure": {"cell": {"a": 15.989, "b": 6.416, "c": 6.98, "beta": 96.52}, "sites": [["Y", "4e", 0, 0.0676, 0.25], ["Y", "8f", 0.0943, 0.3907, 0.9122], ["Y", "8f", 0.2156, 0.068, 0.3157], ["Co", "8f", 0.1121, 0.2166, 0.5734]], "relaxed_in": "r²SCAN", "starting_structure": "a calculated one from the Open Quantum Materials Database"}, "values": {"magnetic_order": "antiferromagnetic", "kind_of_order_is_decided_in_this_method": true, "net_moment_μB_per_formula_unit": 0.0, "site_moments_μB": {"Y2": [0.04, -0.04], "Y3": [0.04, -0.04], "Co": [0.94, -0.94]}, "list_of_orders": [{"order": "the ground state's order (spins opposed in all of the Co–Co pairs at 4.43 Å, half at 4.56 Å and all at 4.66 Å)", "energy_meV_per_magnetic_atom": -16.3}, {"order": "spins opposed in all of the Co–Co pairs at 4.43 Å, half at 4.56 Å and none at 4.66 Å (0.6 μB on Co)", "energy_meV_per_magnetic_atom": -5.9}, {"order": "spins opposed in none of the Co–Co pairs at 4.43 Å, none at 4.56 Å and all at 4.66 Å (0.3 μB on Co)", "energy_meV_per_magnetic_atom": -0.8}, {"order": "spins opposed in none of the Co–Co pairs at 4.43 Å, all at 4.56 Å and all at 4.66 Å (0.3 μB on Co)", "energy_meV_per_magnetic_atom": -0.2}, {"order": "no moments", "energy_meV_per_magnetic_atom": 0}]}, "ground_state": {"method": "r²SCAN", "program": "dft", "energy_above_hull_meV_per_atom": 34}, "notes_on_the_results": {"notes": ["By their coarse meshes of k-points, the list's energies can be several meV off.", "Spins are opposed in all of the Co–Co pairs at 4.46 Å and in all at 4.56 Å. The spins form alternating (1 1 −2) layers, 1.3 to 1.7 Å apart.", "This is the lowest state found from 12 collinear starts. The list's distances and energies, per Co, are from rougher runs with fewer k-points, on the structure relaxed from parallel spins. With the two compared states relaxed and with the full k-points, this state lies 24 meV per Co below the state without moments."]}}